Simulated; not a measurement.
{"formula": "CaAcPH2", "space_group": "Cmcm", "property": "spin–orbit splittings at the band edges", "method": {"name": "r²SCAN with spin–orbit coupling", "program": "dft", "known_error": "In our tests on 11 semiconductors with no atom heavier than tellurium, r²SCAN's split-off energies were typically 5% under the measured ones (in Carrier and Wei, arXiv:cond-mat/0403409), while its gaps are usually too narrow, and its spin splittings have had only one test against measurement (Sakano et al., arXiv:1205.3005)."}, "notes": ["The bands, and so the gap, were made self-consistent with spin–orbit coupling, with no atom moved.", "The crystal has an inversion, which with time reversal keeps every level twofold, so no band's spins are split.", "Coordinates of k are in the reciprocal axes of the conventional cell."], "structure": {"cell": {"a": 4.113, "b": 12.03, "c": 7.648}, "sites": [["Ca", "4a", 0, 0, 0], ["Ac", "4c", 0, 0.2646, 0.25], ["P", "4c", 0, 0.5622, 0.25], ["H", "8f", 0, 0.1848, 0.5677]], "relaxed_in": "r²SCAN", "starting_structure": "a calculated one from the Alexandria database"}, "values": {"r²SCAN_gap_without_the_coupling_eV": 0.99, "r²SCAN_gap_with_the_coupling_eV": 0.99, "valence_top_at": "zone-boundary point k = (0, 1, 0)", "conduction_bottom_at": "Γ", "valence_spin_splitting_meV": 0, "valence_spin_splitting_coefficient_α_eV_Å": 0, "conduction_spin_splitting_meV": 0, "conduction_spin_splitting_coefficient_α_eV_Å": 0}, "ground_state": {"method": "r²SCAN", "program": "dft", "energy_above_hull_meV_per_atom": 21, "magnetic_order": "none"}, "notes_on_the_results": {"notes": ["Without the coupling, neither edge is a threefold level that lies clear of the other bands, so no split-off energy is given.", "The remaining notes are on the crystal's structure and ground state.", "At its size, the gap in r²SCAN is typically 20 to 40% too narrow, by our tests, and can be under half the real one."]}, "run_times": {"this_property": ["r²SCAN+SOC single point with band energies (10 atoms, 48 k-points, with a search for the band edges over many further k-points): 40 s on 16 vCPUs (AMD EPYC)."]}}